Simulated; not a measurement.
{"formula": "Ag2AuV3S6", "space_group": "P-62m", "property": "Mössbauer parameters", "of": {"nucleus": "197Au"}, "method": {"name": "r²SCAN", "program": "dft", "known_error": "Those of linear gold(I) were 11 to 38% too small, and those of square-planar gold(III) up to 1.9 mm/s off, most of all where the measured one is near zero. These runs use the DFT code's usual PAW data, as the ground state did."}, "notes": ["The hyperfine field rests on the calculated magnetic order, leaves out its orbital and dipolar parts, which can be as large, and isn't given as a value. It has hardly been tested at this nucleus, and may be several times off.", "Spin–orbit coupling is left out, which can move the gradients at and beside Au. In our tests it moved some heavy elements' by next to nothing, and Bi's in Bi₂Se₃ by over half.", "The gradients are those of the magnetic state, whose order, uneven filling of the orbitals or slight distortion can give a site a gradient or an asymmetry that the structure's symmetry forbids."], "caution": "The crystal's structure or ground state is in some doubt; see the notes after the results.", "structure": {"cell": {"a": 5.611, "c": 7.613}, "sites": [["Ag", "2c", "1/3", "2/3", 0], ["Au", "1a", 0, 0, 0], ["V", "3g", 0.3328, 0, 0.5], ["S", "2e", 0, 0, 0.3101], ["S", "4h", "1/3", "2/3", 0.3131]], "relaxed_in": "r²SCAN", "starting_structure": "a calculated one, made by putting other elements into a structure from the Materials Project or the Crystallography Open Database and relaxing it with the learned potential PET-OMat"}, "values": {"sites": {"Au": {"isomer_shift_mm_per_s": null, "quadrupole_splitting_mm_per_s": -4.32, "Vzz_1e21_V_per_m2": -40.7, "asymmetry": 0.02, "Vzz_axis": "along c (towards a neighbouring S)", "contact_hyperfine_field_T": null}}}, "ground_state": {"method": "r²SCAN", "program": "dft", "energy_above_hull_meV_per_atom": 1, "magnetic_order": "antiferromagnetic"}, "notes_on_the_results": {"notes": ["The parameters are for atoms at rest. Velocities are for the γ ray of 77.3 keV. The splitting has the sign of eQVzz, for the ground level's tabulated quadrupole moment Q of +547 mb (Stone, IAEA, INDC(NDS)-0833, 2021).", "At Au the isomer shift comes out as +2.16 mm/s.", "At Au the calculation gives a contact hyperfine field of size 7.0 T.", "By Löwdin's projections in the DFT code, Au's d orbitals hold 9.68 electrons, and dxy + dx²−y² − (dxz + dyz)/2 − dz² is +0.23, with z along the axis of Vzz. These counts move charge from anions to cations, so they compare only between sites with like neighbours, and to about 0.03 electron. A positive imbalance makes Vzz more positive, but uneven p orbitals, which aren't counted, often outweigh it.", "The isomer shift is against a source in Pt, from the density at the nucleus by a straight line that is fitted to the measured shifts of 12 sites. It misses those by nearly a fifth of their range, so the shift isn't given as a value.", "The remaining notes are on the crystal's structure and ground state.", "DFT often gives a metal weak moments that the real one lacks, so this one's may not be real.", "In its magnetic order, a distortion strains the crystal by up to 0.4% and shifts atoms by up to 0.02 Å, which is averaged out in the structure that is given.", "The ground state's bands, in r²SCAN, touch or overlap only slightly, and that functional can close a real gap."]}, "run_times": {"this_property": ["r²SCAN single point with electric field gradients (24 atoms, 480 k-points, spin-polarised): 4.7 min on 16 vCPUs (Intel Xeon).", "r²SCAN single point with electric field gradients on a coarser k-mesh as a check (24 atoms, 224 k-points, spin-polarised): 4.4 min on 16 vCPUs (Intel Xeon).", "r²SCAN single point, 2 runs (24 atoms, 350 k-points, spin-polarised): 7.8 to 17 min each on 16 vCPUs (AMD EPYC).", "Together these used 9.1 vCPU-hours."]}}